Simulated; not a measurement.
{"formula": "YCuSe2", "space_group": "Pnma", "property": "Bader charges", "method": {"name": "r²SCAN, with Bader's analysis of the density", "program": "our DFT code", "known_error": "In our tests on over 100 crystals, our DFT code's and VASP's mean charges of an element differed by 0.01 e in the median, and by about 0.3 e at most, in perchlorates, where our DFT code's match a calculation with all the electrons."}, "notes": ["A Bader charge is not an oxidation state: in a salt it's usually smaller, and in an alloy it also counts how the atoms share the space.", "Our own script averages the atoms' charges, and gives any maximum of the density on a bond between two like atoms of a non-metal or metalloid to those atoms.", "The remaining notes are on the crystal's structure and ground state.", "r²SCAN puts Cu's and Ag's filled d levels too high, so such a compound's gap is typically 0.6 to 1.1 eV too narrow, and can close."], "caution": "The crystal's structure or ground state is in some doubt; see the notes after the results.", "structure": {"cell": {"a": 14.009, "b": 4.103, "c": 6.534}, "sites": [["Y", "4c", 0.1318, 0.25, 0.0083], ["Cu", "4c", 0.4569, 0.25, 0.872], ["Se", "4c", 0.295, 0.25, 0.7476], ["Se", "4c", 0.4573, 0.25, 0.2513]], "relaxed_in": "r²SCAN", "starting_structure": "a calculated one from the Alexandria database"}, "values": {"mean_charges_e": {"Y": 1.95, "Cu": 0.39, "Se": -1.17}, "mean_basin_volumes_Å3": {"Y": 15.1, "Cu": 14.7, "Se": 32.1}}, "ground_state": {"method": "r²SCAN", "program": "our DFT code", "energy_above_hull_meV_per_atom": 13, "magnetic_order": "none"}, "notes_on_the_results": {"notes": ["The remaining notes are on the crystal's structure and ground state.", "Another structure of this formula, one built by analogy with a form of CuScSe₂, in space group C2/m, lies 10 meV per atom below the crystal."]}, "run_times": {"this_property": ["Our DFT code, r²SCAN single point with Bader charges (16 atoms, 112 k-points): 82 s on 4 vCPUs (Intel Xeon)."]}}